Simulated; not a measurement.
{"formula": "VNi6Rh2", "space_group": "C2/m", "property": "magnetic ground state among collinear orders", "method": {"name": "r²SCAN", "program": "dft", "known_error": "On metals of V to Ni other than oxides and halides in our tests, it told rightly whether a magnet has a net moment or is an antiferromagnet in 82 of 96, made strong magnets' net moments 14% too large on average, and gave moments to 13 of 22 that have no magnetic order. Its competing phases and elements may have used any of our builds. Put on one zero, their energies agreed within 0.13 meV per atom in nine of ten, but about one magnetic run in fifty ended in another state."}, "notes": ["The moments are spins alone, and a site's is that within a sphere whose radius is about 0.4 of its atom's shortest bond.", "A label such as Ni1 counts that element's sites, in the structure's order.", "Moments that are too large can reverse the polarisation's sign, as they do in iron.", "In our tests r²SCAN made most magnetic metals' net moments too large, a few by over half. A weak moment can be several times too large, and even a large one may not be real."], "caution": "Some of these results are doubtful; see the notes after them.", "structure": {"cell": {"a": 8.179, "b": 3.52, "c": 7.679, "beta": 109.74}, "sites": [["V", "2a", 0, 0, 0], ["Ni", "4i", 0.0039, 0, 0.665], ["Ni", "4i", 0.3322, 0, 0.1124], ["Ni", "4i", 0.3398, 0, 0.451], ["Rh", "4i", 0.3373, 0, 0.7779]], "relaxed_in": "r²SCAN", "starting_structure": "a calculated one from the Alexandria database"}, "values": {"magnetic_order": "ferrimagnetic", "kind_of_order_is_decided_in_this_method": true, "net_moment_μB_per_formula_unit": 4.19, "magnetisation_T": 0.47, "site_moments_μB": {"V": -0.46, "Ni1": 0.78, "Ni2": 0.58, "Ni3": 0.76, "Rh": 0.44}, "spin_polarisation_at_fermi_level_percent": -32, "list_of_orders": [{"order": "the ground state's order (spins opposed in none of the Ni3–Ni3 pairs at 2.47 Å, none of the Ni1–Ni3 pairs at 2.47 Å, all of the Rh–V pairs at 2.50 Å, none of the Ni1–Ni1 pairs at 2.51 Å and none of the Ni2–Ni2 pairs at 2.51 Å)", "energy_meV_per_magnetic_atom": 0}, {"order": "spins opposed in all of the Rh–V pairs at 2.50 Å, all of the Ni1–Ni1 pairs at 2.51 Å and none of the Ni2–Ni2 pairs at 2.51 Å (0.3 μB on V, 0.6 μB on only 2/3 of the Ni and 0.3 μB on Rh)", "energy_meV_per_magnetic_atom": 29}, {"order": "spins opposed in none of the Ni3–Ni3 pairs at 2.47 Å, none of the Ni1–Ni3 pairs at 2.47 Å, none of the Ni1–Ni1 pairs at 2.51 Å and all of the Ni2–Ni2 pairs at 2.51 Å (0.2 μB on V, 0.2 to 0.6 μB on Ni and 0.1 μB on Rh)", "energy_meV_per_magnetic_atom": 32}, {"order": "spins opposed in all of the Ni3–Ni3 pairs at 2.47 Å, none of the Ni1–Ni3 pairs at 2.47 Å and all of the Ni1–Ni1 pairs at 2.51 Å (0.1 μB on V, 0.5 μB on only 2/3 of the Ni and 0.2 μB on Rh)", "energy_meV_per_magnetic_atom": 37}]}, "ground_state": {"method": "r²SCAN", "program": "dft", "energy_above_hull_meV_per_atom": 55}, "notes_on_the_results": {"notes": ["By their coarse meshes of k-points, the list's energies can be several meV off.", "The polarisation is averaged over about 0.1 eV, and is negative since it favours the minority spin.", "Spins are parallel out to 2.47 Å, and opposed in all of the Rh–V pairs at 2.50 Å and in none of the Ni1–Ni2 pairs at 2.50 Å.", "This is the lowest state found from 48 collinear starts. The list's distances and energies, per V or Ni or Rh atom, are from rougher runs with fewer k-points, on the structure relaxed from parallel spins. Some spins of a parallel start turned over by themselves, so there is no relaxed parallel state to compare with. The list leaves out further states, from +38 up."]}}